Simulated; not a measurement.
{"formula": "Y4Bi3", "space_group": "I-43d", "property": "a calculation that gave no result", "of": {"calculation": "magnetocrystalline anisotropy", "settings": {"functional": "r2SCAN", "self-consistent": false}}, "method": {"name": "magnetocrystalline anisotropy, for the crystal as relaxed in r²SCAN+rVV10", "program": "dft"}, "notes": ["The remaining notes are on the crystal's structure and ground state.", "r²SCAN+rVV10 can give a metal moments that are too large, or that the real one lacks, and can choose the wrong order."], "structure": {"cell": {"a": 9.363}, "sites": [["Y", "16c", 0.074, 0.074, 0.074], ["Bi", "12a", 0.375, 0, 0.25]], "relaxed_in": "r²SCAN+rVV10", "starting_structure": "a calculated one, made by putting other elements into a structure from the Materials Project or the Crystallography Open Database and relaxing it with the learned potential PET-OMat"}, "ground_state": {"method": "r²SCAN+rVV10", "program": "dft", "energy_above_hull_meV_per_atom": 37, "magnetic_order": "ferromagnetic"}, "notes_on_the_results": {"notes": ["No orbital moments are given, since the spins' response to spin–orbit coupling could not be solved. By its cubic symmetry the crystal has no anisotropy of second order."]}, "run_times": {"this_calculation": ["r²SCAN single point with force-theorem magnetic anisotropy, stopped by an error (14 atoms, 5×5×5 k-mesh, spin-polarised): 2.0 min on 16 vCPUs (Intel Xeon)."]}}